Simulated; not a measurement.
{"formula": "Ba2HOAt", "space_group": "C2/m", "property": "lattice thermal conductivity", "of": {"temperature_K": 300}, "method": {"name": "the phonons' Boltzmann equation with three-phonon, four-phonon and isotope scattering, and wave-like tunnelling between branches, on forces from r²SCAN+rVV10", "program": "The DFT code, phono3py 4.13 and FourPhonon 1.3, with our own scripts for the force constants", "known_error": "In our test of r²SCAN near 300 K on 44 crystals that are bonded in three dimensions, it lay typically 13% above single crystals' measured values and 50% above polycrystals', and one in ten was off by a factor of 2. None of those was a metal or a magnet, or held hydrogen."}, "notes": ["The crystal is taken as perfectly ordered, and any mixing of its elements on one kind of site, as in a solid solution, would usually lower the conductivity, and greatly if their masses differ widely.", "The conductivity is a mean over directions, for the perfect lattice as it is at 0 K, whether or not that survives to this temperature.", "The force constants were fitted to the forces in 142 randomly displaced supercells, with Born charges found by perturbation theory with r²SCAN.", "The strongest bonds set the cubic forces' share, which says little of a loosely held atom.", "The carriers' medians are weighted by the heat that each mode carries, and that of the free path needn't be the product of the other two. These medians follow whichever modes still carry the heat, so more scattering can raise them.", "The carriers' speed along a direction is only its part that way, and the figures that name no direction are of the mean.", "Branches are counted from the lowest at each wavevector.", "The phonons' mesh has 1,050 wavevectors, and a listed mode's share of the heat is that of all its equivalent wavevectors together. The modes nearest Γ also stand for the longer waves that the mesh misses, so their shares, and those of the lowest frequencies, depend on the mesh.", "Tunnelling between branches is in the conductivity, and is left out of the shares of the heat and of the medians.", "Hydrogen's zero-point motion is large, and its effect on the force constants is left out. In our test, r²SCAN gave LiH 1.5 times its measured conductivity, and NaH 3 times a pressed pellet's.", "An element's sites are numbered in the order in which the structure lists them.", "At is taken as one isotope, and the defects that radioactive decay leaves in a real crystal, which lower its conductivity, are left out.", "Wavevectors q are in the reciprocal axes of the conventional cell.", "The vibrations are calculated without spin–orbit coupling, which can shift them with such heavy atoms.", "The remaining notes are on the crystal's structure and ground state.", "Nearly all the compounds of At from which the hull is built are copies of like elements' compounds, so a missing competing phase is likelier than usual.", "Spin–orbit coupling, left out unless a result names it, is strong in At. In our r²SCAN tests it raised four astatides' formation energies by 0.2 eV per At atom, lowered KAtF₄'s by as much, and narrowed the astatides' gaps by up to 0.9 eV.", "The gap in r²SCAN+rVV10 is typically 20 to 30% too narrow, by our tests.", "With spin–orbit coupling a gap in r²SCAN+rVV10 is usually too narrow, so it needn't be nearer the real one than the gap without."], "values": {"conductivity_W_per_m_K": 1.4, "conductivity_by_axis_W_per_m_K": {"a": 1.0, "b": 2.2, "c": 0.96}, "principal_conductivities_W_per_m_K": [0.95, 1.1, 2.2], "isotopically_pure_conductivity_W_per_m_K": 1.4, "conductivity_in_100_nm_grains_W_per_m_K": 1.1, "conductivity_by_axis_within_one_100_nm_grain_W_per_m_K": {"a": 0.81, "b": 1.9, "c": 0.72}, "frequency_below_which_heat_is_carried_in_100_nm_grains_cm-1": {"50%": 45, "90%": 309}, "percent_of_heat_by_the_lowest_three_branches_in_100_nm_grains": 43, "lattice_thermal_diffusivity_mm2_per_s": 1.2, "isochoric_heat_capacity_MJ_per_m3_K": 1.19, "heat_carriers": {"median_free_path_nm": 9.5, "median_speed_km_per_s": 1.4, "median_lifetime_ps": 8.7, "percent_of_heat_capacity_that_carries_half_the_heat": 4.1}, "heat_carriers_along_the_best_direction": {"median_speed_km_per_s": 1.1, "median_lifetime_ps": 6.9, "percent_of_heat_capacity_that_carries_half_the_heat": 4.9}, "heat_carriers_along_the_worst_direction": {"median_speed_km_per_s": 1.0, "median_lifetime_ps": 11, "percent_of_heat_capacity_that_carries_half_the_heat": 0.76}, "frequency_below_which_heat_is_carried_cm-1": {"50%": 37, "90%": 282}, "percent_of_heat_by_frequency_cm-1": {"0 to 50": 63, "50 to 100": 18, "100 to 150": 4, "150 to 200": 0, "200 to 250": 1, "250 to 300": 4, "300 to 350": 4, "350 to 400": 3, "over 400": 2}, "percent_of_heat_by_branch": {"1": 19, "2": 16, "3": 17, "4": 7, "5": 4, "6": 2, "7 to 30": 34}, "modes_that_carry_the_most_heat": [{"branch": 1, "at": "q = (0, 0, 1/7)", "equivalent_wavevectors": 2, "frequency_cm-1": 7, "speed_km_per_s": 1.4, "lifetime_ps": 220, "percent_of_heat": 1.7}, {"branch": 3, "at": "q = (0, 1/15, 0)", "equivalent_wavevectors": 2, "frequency_cm-1": 16, "speed_km_per_s": 3.0, "lifetime_ps": 45, "percent_of_heat": 1.7}, {"branch": 1, "at": "q = (0, 1/15, 1/7)", "equivalent_wavevectors": 4, "frequency_cm-1": 9, "speed_km_per_s": 1.3, "lifetime_ps": 120, "percent_of_heat": 1.4}, {"branch": 2, "at": "q = (0, 1/15, 1/7)", "equivalent_wavevectors": 4, "frequency_cm-1": 12, "speed_km_per_s": 1.6, "lifetime_ps": 78, "percent_of_heat": 1.3}, {"branch": 1, "at": "q = (1/5, 1/15, −1/7)", "equivalent_wavevectors": 4, "frequency_cm-1": 11, "speed_km_per_s": 1.6, "lifetime_ps": 77, "percent_of_heat": 1.3}, {"branch": 3, "at": "q = (0, 0, 1/7)", "equivalent_wavevectors": 2, "frequency_cm-1": 14, "speed_km_per_s": 2.8, "lifetime_ps": 42, "percent_of_heat": 1.2}, {"branch": 3, "at": "q = (1/5, 0, 0)", "equivalent_wavevectors": 2, "frequency_cm-1": 16, "speed_km_per_s": 2.9, "lifetime_ps": 36, "percent_of_heat": 1.2}, {"branch": 1, "at": "q = (0, 1/15, 0)", "equivalent_wavevectors": 2, "frequency_cm-1": 7, "speed_km_per_s": 1.3, "lifetime_ps": 150, "percent_of_heat": 1.1}], "heat_capacity_weighted_anharmonic_linewidth_percent_of_frequency": 2.5, "cubic_forces_at_classical_thermal_displacements_percent_of_harmonic": 20, "four_phonon_percent_of_heat_carrying_phonons_scattering": 12, "tunnelling_percent_of_conductivity": 6}, "structure": {"cell": {"a": 14.202, "b": 4.369, "c": 10.648, "beta": 118.87}, "sites": [["Ba", "4i", 0.0378, 0, 0.3017], ["Ba", "4i", 0.3514, 0, 0.9447], ["O", "4i", 0.4672, 0, 0.8248], ["H", "4i", 0.1511, 0, 0.9292], ["At", "4i", 0.3297, 0, 0.3625]], "relaxed_in": "r²SCAN+rVV10", "starting_structure": "a guess, made by putting other elements into another crystal's structure, with its cell estimated from like compounds, by learned potentials and a fit to DFT's volumes"}, "ground_state": {"method": "r²SCAN+rVV10", "program": "dft", "energy_above_hull_meV_per_atom": 0, "magnetic_order": "none"}, "notes_on_the_results": {"notes": ["The direction of the lowest principal value lies 16° from c.", "The conductivity would be 17% higher without four-phonon scattering, and 4% lower in the relaxation-time approximation.", "Our own correction for the longest sound waves, which phono3py's mesh samples poorly, gives 8% of the conductivity.", "The grains' walls are taken to scatter every phonon. The conductivity in grains includes 0.09 W/(m K) of tunnelling, which was calculated again with the walls' scattering added to the modes' widths. The values by axis within one grain include tunnelling.", "Tunnelling isn't calculated again for the mean values without four-phonon scattering and with one isotope of each element, but is held at 0.09 W/(m K).", "By the fitted force constants, the lowest optical mode at Γ is 31 cm⁻¹, with 66% of its kinetic energy on At and 33% on Ba (24% on Ba1); and the lowest mode of the waves that double the cell, at q = (0, 0, 1/2), is 22 cm⁻¹, moving the atoms mostly along a, with 67% of its kinetic energy on Ba (35% on Ba2 and 32% on Ba1) and 29% on At. Under 40 cm⁻¹ the fit can be off by tens of cm⁻¹, and can hide a weak instability. A mode can be low because its atoms are heavy, so these shares needn't show which atom is held most loosely.", "A separate calculation of its harmonic spectrum, by frozen waves, found no imaginary mode at its own wavevectors."]}, "run_times": {"this_property": ["Drawing of randomly displaced supercells: 1 s on 4 vCPUs (AMD EPYC).", "r²SCAN+rVV10 single point, 118 runs: from 23 s (40 atoms, 4 k-points) to 3.5 min (50 atoms, 4 k-points) on 16 vCPUs, summing to 2.4 h.", "r²SCAN+rVV10 single point, 28 runs: from 2.1 min (30 atoms, 4 k-points) to 5.4 min (50 atoms, 2 k-points) on 4 vCPUs (Intel Xeon), summing to 93 min.", "r²SCAN DFPT permittivity and Born charges with their ground state (10 atoms, 36 k-points, 48-point k-mesh for the field's response in a reduced basis, 240-point k-mesh for the sum of the electric susceptibility): 2.0 min on 16 vCPUs (Intel Xeon).", "phono3py and FourPhonon, phonon Boltzmann transport with three-phonon scattering and randomly sampled four-phonon processes, after a fit of force constants to given forces (10 atoms, 1,050 three-phonon q-points): 6.5 min on 16 vCPUs (AMD EPYC).", "Together these used 46 vCPU-hours."]}}